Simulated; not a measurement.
{"formula": "C12H6O2S2", "space_group": "P2_1/c", "property": "band gap", "method": {"name": "HSE06, without phonons or spin–orbit coupling, but for the values that name the coupling", "program": "dft", "known_error": ""}, "notes": ["HSE06's band edges were sought on its k-mesh, at points where the ground state's bands lie at or near their edges, and where its own levels pointed to a narrower gap. So a place that symmetry doesn't fix is usually taken from those bands, and is only rough.", "Coordinates of k are in the reciprocal axes of the conventional cell."], "structure": {"cell": {"a": 12.887, "b": 3.797, "c": 10.56, "beta": 111.18}, "sites": [["C", "4e", 0.058, 0.0184, 0.0116], ["C", "4e", 0.1486, 0.5888, 0.6231], ["C", "4e", 0.2362, 0.1551, 0.9812], ["C", "4e", 0.2473, 0.5071, 0.6026], ["C", "4e", 0.3454, 0.2149, 0.9824], ["C", "4e", 0.4147, 0.0842, 0.1037], ["H", "4e", 0.1418, 0.7263, 0.7096], ["H", "4e", 0.3707, 0.1601, 0.4064], ["H", "4e", 0.5039, 0.0725, 0.1512], ["O", "4e", 0.3566, 0.5526, 0.6794], ["S", "4e", 0.0981, 0.2132, 0.8856]], "relaxed_in": "r²SCAN+rVV10", "starting_structure": "a measured one from the Crystallography Open Database"}, "values": {"band_gap_eV": 2.51, "gap_type": "indirect", "valence_top_at": "zone-boundary point k = (0.5, 0, 0)", "conduction_bottom_at": "near k = (0.47, 0.43, 0.02)", "least_direct_gap_eV": 2.56, "least_direct_gap_at": "zone-boundary point k = (0.5, 0, 0)", "band_gap_with_spin_orbit_eV": 2.51}, "ground_state": {"method": "r²SCAN+rVV10", "program": "dft", "energy_above_hull_meV_per_atom": 330, "band_gap_eV": 1.96, "magnetic_order": "none"}, "notes_on_the_results": {"notes": ["Spin–orbit coupling doesn't change the gap in r²SCAN on this structure, and so is taken not to change HSE06's."]}, "run_times": {"this_property": ["HSE06 single point with band energies (44 atoms, 18 k-points, bands at 7 k-points): 33 s on 16 vCPUs (AMD EPYC).", "r²SCAN single point (44 atoms, 18 k-points): 14 s on 4 vCPUs (AMD EPYC).", "r²SCAN single point (44 atoms, 80 k-points): 11 s on 16 vCPUs (AMD EPYC).", "r²SCAN single point with band energies, 3 runs (44 atoms, 18 k-points): from 7 s (bands at 17 k-points) to 16 s (bands at 70 k-points) on 16 vCPUs, summing to 31 s.", "r²SCAN+SOC single point with band energies (44 atoms, 18 k-points, with a search for the band edges over many further k-points): 23 s on 16 vCPUs (AMD EPYC).", "Together these used 27 vCPU-minutes.", "Of these, the runs added for a study of the band edges with spin–orbit coupling (methods run: r²SCAN, r²SCAN+SOC) used 18 vCPU-minutes.", "A calculation may also rest on runs that weren't added for it."]}}